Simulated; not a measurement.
{"formula": "CoSeO4·H2O", "space_group": "C2/c", "property": "electronic permittivity and Born charges", "method": {"name": "HSE06 perturbation theory, with the ions held, on the structure from r²SCAN+U (U = 2.3 eV on Co), in its magnetic order", "program": "dft", "known_error": "In our tests of HSE06 on 15 magnetic insulators, beside four in which it gave no value or didn't finish, the electronic permittivity was typically 6% from the measured one, and no crystal's mean error was much over 10%, except in two compounds of Eu, whose values were 20 and 51% too high, but no tested crystal was molecular or hydrogen-bonded."}, "notes": ["The indices and the reflectance, at normal incidence, hold well below the gap and above the vibrations, and the polarisability is by Clausius and Mossotti's relation. A single permittivity is a mean over directions, and the single index and the reflectance follow from the mean electronic permittivity. The principal indices are listed lowest first, and the birefringence is their spread.", "Tensors have x along a and y in the plane of a and b, and a Born tensor is that of the atom at its site's listed position, with a row for each direction of the field. An element's sites are numbered in the structure's order.", "The structure's stability wasn't tested in HSE06.", "The remaining notes are on the crystal's structure and ground state.", "In our tests on oxides, the gap in r²SCAN with a U missed measured ones by 0.5 eV on average, and was about as often too wide as too narrow.", "r²SCAN+U can choose the wrong magnetic order, or give one to a crystal that really has none."], "structure": {"cell": {"a": 7.064, "b": 8.055, "c": 7.563, "beta": 116.59}, "sites": [["Co", "4c", 0.25, 0.25, 0], ["H", "8f", 0.0792, 0.0473, 0.7013], ["Se", "4e", 0, 0.4133, 0.25], ["O", "4e", 0, 0.8801, 0.25], ["O", "8f", 0.0108, 0.2977, 0.0765], ["O", "8f", 0.2154, 0.4691, 0.8482]], "relaxed_in": "r²SCAN+U (U = 2.3 eV on Co)", "starting_structure": "a calculated one from the Materials Project"}, "values": {"electronic_permittivity": 2.92, "refractive_index": 1.71, "principal_refractive_indices": [1.661, 1.704, 1.759], "birefringence": 0.098, "reflectance_below_the_gap": 0.068, "electronic_polarisability_Å3_per_formula_unit": 8.96, "electronic_permittivity_tensor": [[3.04, 0, -0.13], [0, 2.9, 0], [-0.13, 0, 2.82]], "born_charges_e": [{"site": "Co", "mean": 2.36, "tensor": [[2.27, -0.37, 0.08], [-0.36, 2.5, -0.23], [-0.48, -0.18, 2.31]]}, {"site": "H", "mean": 0.68, "tensor": [[1.16, -0.37, -0.17], [-0.26, 0.46, 0.07], [-0.09, 0.01, 0.41]]}, {"site": "Se", "mean": 3.47, "tensor": [[3.54, 0, -0.57], [0, 3.35, 0], [0.13, 0, 3.51]]}, {"site": "O1", "mean": -1.23, "tensor": [[-1.54, 0, -0.03], [0, -0.89, 0], [-0.14, 0, -1.26]]}, {"site": "O2", "mean": -1.44, "tensor": [[-1.6, 0.4, 0.58], [0.43, -1.3, -0.39], [0.5, -0.33, -1.42]]}, {"site": "O3", "mean": -1.53, "tensor": [[-1.69, 0.32, -0.15], [0.22, -1.64, 0.49], [-0.17, 0.49, -1.27]]}]}, "ground_state": {"method": "r²SCAN+U", "program": "dft", "energy_above_hull_meV_per_atom": 0, "magnetic_order": "antiferromagnetic"}, "run_times": {"this_property": ["HSE06 single point (36 atoms, 8 k-points, spin-polarised): 5.9 min on 16 vCPUs (AMD EPYC).", "HSE06 DFPT permittivity and Born charges with their ground state (36 atoms, 8 k-points, further k-points of its own for the field's response, spin-polarised): 4.0 min on 32 vCPUs (AMD EPYC).", "Together these used 3.7 vCPU-hours."]}}